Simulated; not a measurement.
{"formula": "La4Ni2InB6", "space_group": "R-3m", "property": "orbital make-up of the electronic states", "method": {"name": "r²SCAN, with Löwdin's projections of the states", "program": "our DFT code", "known_error": "In our tests on 61 crystals, our DFT code and VASP agreed within 0.05 eV on a centre and 1 point on a share nine times in ten, but another choice of orbitals often changes a share by 10 to 60% of itself, and typically moves a centre by 0.1 eV, or by 0.3 for an early metal's d and 0.7 for a metal's p."}, "notes": ["Our DFT code projects the states on free atoms' orbitals, made orthogonal by Löwdin's method, and our own script averages over energy, so counts and shares are approximate.", "A shell's centre is the mean energy of the middle 80% of its filled states, over all its element's atoms, and its marks are the means around their 10% and 90% points. Its count includes its share of the bonds, so a formally empty shell has one too.", "Energies are from the Fermi level, and states are counted down to −12 eV, or −17 for La 5d, In 5s, In 5p and B 2p. A shell may have gaps between its marks, so its centre is a mean and needn't be a level. Weight in a distant band can pull a mark far out, and the centre too.", "Densities of states are of both spins, and are converged to about 5%, except beside narrow peaks and in dips. Those at the Fermi level are averaged over about 0.1 eV, so beside a steep edge they take in its tail.", "The rest of the states lies in shells that aren't named, such as most elements' outer s, or in no orbital, as between the atoms. Most metals' empty p shells aren't projected on, so their neighbours' counts and shares take in part of that weight.", "The d shell of La is wide enough to take in part of the neighbours' states, so its weight in the filled states and at the Fermi level can be too high.", "The f shell of La is empty in the free atom, so its count is mixed in from other states, and its weight in the filled states and at the Fermi level depends much on the projection.", "These states are calculated without spin–orbit coupling, which would split In 5p."], "values": {"filled_shells": {"La 5d": {"electrons_per_atom": 2.2, "centre_eV": -2.65, "lower_mark_eV": -8.1, "upper_mark_eV": -0.5}, "La 4f": {"electrons_per_atom": 0.2, "centre_eV": -1.75, "lower_mark_eV": -5.6, "upper_mark_eV": -0.2}, "Ni 3d": {"electrons_per_atom": 8.7, "centre_eV": -2.71, "lower_mark_eV": -4.8, "upper_mark_eV": -1.3}, "In 5s": {"electrons_per_atom": 1.2, "centre_eV": -5.33, "lower_mark_eV": -5.9, "upper_mark_eV": -3.2}, "In 5p": {"electrons_per_atom": 2.3, "centre_eV": -1.37, "lower_mark_eV": -2.7, "upper_mark_eV": -0.3}, "B 2p": {"electrons_per_atom": 2.4, "centre_eV": -4.58, "lower_mark_eV": -9.2, "upper_mark_eV": -1.5}}, "states_at_the_fermi_level_per_eV_per_atom": 0.31, "mean_states_per_eV_per_atom_in_ranges_from_the_fermi_level": {"−1.5 to 0 eV": 0.41, "−0.3 to 0 eV": 0.33, "0 to 0.3 eV": 0.22, "0 to 1.5 eV": 0.61}, "shares_at_the_fermi_level_percent": {"La 5d": 46, "B 2p": 15, "Ni 3d": 11, "In 5p": 10, "La 4f": 9, "In 5s": 2, "the rest": 8}, "states_at_the_fermi_level_per_eV_per_atom_of_its_element": {"La 5d": 0.47, "La 4f": 0.09, "Ni 3d": 0.22, "In 5s": 0.075, "In 5p": 0.4, "B 2p": 0.098}}, "structure": {"cell": {"a": 5.408, "c": 24.449}, "sites": [["La", "6c", 0, 0, 0.2549], ["La", "6c", 0, 0, 0.4107], ["Ni", "6c", 0, 0, 0.1218], ["In", "3a", 0, 0, 0], ["B", "18g", 0.3302, 0, 0.5]], "relaxed_in": "r²SCAN", "starting_structure": "a calculated one, made by putting other elements into a structure from the Materials Project or the Crystallography Open Database and relaxing it with the learned potential PET-OMat"}, "ground_state": {"method": "r²SCAN", "program": "our DFT code", "energy_above_hull_meV_per_atom": 21, "magnetic_order": "none"}, "notes_on_the_results": {"notes": ["Within 1.5 eV of the Fermi level the density of states, per eV and atom and averaged over about 0.1 eV, is highest (0.93) at +1.40 eV. Within 1.5 eV of the Fermi level it is lowest (0.17) at +0.25 eV."]}, "run_times": {"this_property": ["Our DFT code, r²SCAN single point with density of states (13 atoms, 8×8×8 k-mesh, 14×14×14 k-mesh for the density of states): 32 s on 16 vCPUs (AMD EPYC)."]}}